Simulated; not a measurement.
{"material": "amorphous Zr₀.₆Si₀.₄O₁.₇₁N₀.₁₉ on 4H-SiC", "family": "amorphous insulators on GaN and silicon carbide", "design": {"channel": "4H-SiC", "host": "Zr", "guest": "Si", "share": 0.4, "nitrogen": 0.1}, "what": "one periodic stack of amorphous Zr₀.₆Si₀.₄O₁.₇₁N₀.₁₉ and 4H-SiC(0001), with two interfaces", "formula": "Zr21C120H24N8O70Si134", "method": "Quenched from the melt with the learned potential PET-MAD, and partly relaxed in r²SCAN with the channel's inner planes held. The barriers use this stack's line-up, HSE06 edges for the channel, and dielectric-dependent PBE0 edges for the vibrating glass. The channel is two mirrored halves, whose backs are capped with hydrogen and face each other across a gap.", "check_against_measurements": {"summary": "Barriers for holes were compared with 18 photoemission values from three groups, mostly of simple oxides on GaN. A change of insulator within one group's values was 0.63 eV off, against 1.03 eV for predicting no change, but among the metal oxides alone it was hardly better than predicting no change. Barriers for electrons failed the same check (1.6 eV off, no better than no change), and oxynitrides, the interface's own dipole and the other properties are unchecked.", "properties": {"barrier for holes": {"bar": "missed, with an error in a change of 0.63 eV, where 0.5 was allowed and predicting no change gives 1.03", "least_change_taken_as_resolved": "0.65 eV"}}, "failed": {"barrier for electrons": "an error in a change of 1.63 eV, against a bar of 0.50 and 1.60 for predicting no change"}}, "known_limit": "Against 12 measured cases on GaN and SiC, ten of this method's conduction edges were within about 0.8 eV, as often high as low. MgO's was about 3 eV too low, and that of an oxide of Al and Ti 1.5 eV too high. So a change in the barrier for electrons between insulators was no better than predicting none.", "caveats": ["By our own rule, a cell is partly crystallised if its cations' strongest Bragg peak is over half a perfect crystal's. Glassy ones have 0.15 to 0.4 of it, and some lie between.", "The hybrid's gaps of these glasses can miss those of real films by about 2 eV either way. Silica's is 9.9 eV against a measured 8.9 (Afanas'ev and Stesmans, 2000), and MgO's barriers on GaN are 2.3 eV for holes and 0.1 for electrons, against a measured 1.2 and 2.8 (Supardan and colleagues, 2019)."], "quench_ps": 13.8, "partly_crystallised": false, "strongest_bragg_peak_of_the_cations": 0.224, "barriers_ev": {"electrons": 0.179, "holes": 2.737}, "r2scan_gap_at_one_k_point_ev": 1.968, "largest_force_left_ev_angstrom": 0.091, "structure_from_learned_potential": {"lattice_angstrom": [[9.228, 5.328, 0.0], [-9.228, 5.328, 0.0], [0.0, 0.0, 45.082]], "sites_fractional": [["Si", 0.9993, 0.5028, 0.6077], ["Si", 0.1653, 0.8336, 0.6073], ["Si", 0.001, 0.9977, 0.6074], ["Si", 0.1647, 0.3392, 0.6079], ["Si", 0.3357, 0.6693, 0.6098], ["Si", 0.335, 0.1709, 0.6083], ["Si", 0.4966, 0.5016, 0.6076], ["Si", 0.6657, 0.8355, 0.6095], ["Si", 0.5053, 0.0052, 0.6118], ["Si", 0.665, 0.3398, 0.6093], ["Si", 0.8324, 0.6685, 0.6062], ["Si", 0.834, 0.1738, 0.6065], ["C", 0.1686, 0.6685, 0.5946], ["C", 0.3353, 0.0022, 0.5958], ["C", 0.1651, 0.169, 0.5949], ["C", 0.3315, 0.5024, 0.5939], ["C", 0.5013, 0.8367, 0.5952], ["C", 0.4988, 0.336, 0.5937], ["C", 0.6651, 0.6693, 0.5943], ["C", 0.834, 0.0018, 0.5952], ["C", 0.6658, 0.1716, 0.5946], ["C", 0.8329, 0.5022, 0.5938], ["C", 1.0, 0.8347, 0.5923], ["C", 0.0005, 0.3376, 0.5929], ["Si", 0.1674, 0.667, 0.5525], ["Si", 0.3344, 0.0005, 0.553], ["Si", 0.1663, 0.167, 0.5524], ["Si", 0.3329, 0.5005, 0.5522], ["Si", 0.5002, 0.8341, 0.553], ["Si", 0.4998, 0.3335, 0.5522], ["Si", 0.666, 0.6673, 0.5522], ["Si", 0.8331, 0.9997, 0.5524], ["Si", 0.6657, 0.1674, 0.5527], ["Si", 0.833, 0.4999, 0.5521], ["Si", 0.0001, 0.8337, 0.5513], ["Si", 0.0003, 0.3343, 0.5517], ["C", 0.1667, 0.5, 0.5382], ["C", 0.3333, 0.8333, 0.5382], ["C", 0.1667, 1.0, 0.5382], ["C", 0.3333, 0.3333, 0.5382], ["C", 0.5, 0.6667, 0.5382], ["C", 0.5, 0.1667, 0.5382], ["C", 0.6667, 0.5, 0.5382], ["C", 0.8333, 0.8333, 0.5382], ["C", 0.6667, 1.0, 0.5382], ["C", 0.8333, 0.3333, 0.5382], ["C", 0.0, 0.6667, 0.5382], ["C", 0.0, 0.1667, 0.5382], ["Si", 0.1667, 0.5, 0.4962], ["Si", 0.3333, 0.8333, 0.4962], ["Si", 0.1667, 1.0, 0.4962], ["Si", 0.3333, 0.3333, 0.4962], ["Si", 0.5, 0.6667, 0.4962], ["Si", 0.5, 0.1667, 0.4962], ["Si", 0.6667, 0.5, 0.4962], ["Si", 0.8333, 0.8333, 0.4962], ["Si", 0.6667, 1.0, 0.4962], ["Si", 0.8333, 0.3333, 0.4962], ["Si", 0.0, 0.6667, 0.4962], ["Si", 0.0, 0.1667, 0.4962], ["C", 0.1667, 0.6667, 0.4822], ["C", 0.3333, 0.0, 0.4822], ["C", 0.1667, 0.1667, 0.4822], ["C", 0.3333, 0.5, 0.4822], ["C", 0.5, 0.8333, 0.4822], ["C", 0.5, 0.3333, 0.4822], ["C", 0.6667, 0.6667, 0.4822], ["C", 0.8333, 0.0, 0.4822], ["C", 0.6667, 0.1667, 0.4822], ["C", 0.8333, 0.5, 0.4822], ["C", 0.0, 0.8333, 0.4822], ["C", 0.0, 0.3333, 0.4822], ["Si", 0.1667, 0.6667, 0.4403], ["Si", 0.3333, 0.0, 0.4403], ["Si", 0.1667, 0.1667, 0.4403], ["Si", 0.3333, 0.5, 0.4403], ["Si", 0.5, 0.8333, 0.4403], ["Si", 0.5, 0.3333, 0.4403], ["Si", 0.6667, 0.6667, 0.4403], ["Si", 0.8333, 0.0, 0.4403], ["Si", 0.6667, 0.1667, 0.4403], ["Si", 0.8333, 0.5, 0.4403], ["Si", 0.0, 0.8333, 0.4403], ["Si", 0.0, 0.3333, 0.4403], ["C", 1.0, 0.5, 0.4265], ["C", 0.1667, 0.8333, 0.4265], ["C", 0.0, 0.0, 0.4265], ["C", 0.1667, 0.3333, 0.4265], ["C", 0.3333, 0.6667, 0.4265], ["C", 0.3333, 0.1667, 0.4265], ["C", 0.5, 0.5, 0.4265], ["C", 0.6667, 0.8333, 0.4265], ["C", 0.5, 1.0, 0.4265], ["C", 0.6667, 0.3333, 0.4265], ["C", 0.8333, 0.6667, 0.4265], ["C", 0.8333, 0.1667, 0.4265], ["Si", 1.0, 0.5, 0.3845], ["Si", 0.1667, 0.8333, 0.3845], ["Si", 0.0, 0.0, 0.3845], ["Si", 0.1667, 0.3333, 0.3845], ["Si", 0.3333, 0.6667, 0.3845], ["Si", 0.3333, 0.1667, 0.3845], ["Si", 0.5, 0.5, 0.3845], ["Si", 0.6667, 0.8333, 0.3845], ["Si", 0.5, 1.0, 0.3845], ["Si", 0.6667, 0.3333, 0.3845], ["Si", 0.8333, 0.6667, 0.3845], ["Si", 0.8333, 0.1667, 0.3845], ["C", 0.1667, 0.6667, 0.3705], ["C", 0.3333, 0.0, 0.3705], ["C", 0.1667, 0.1667, 0.3705], ["C", 0.3333, 0.5, 0.3705], ["C", 0.5, 0.8333, 0.3705], ["C", 0.5, 0.3333, 0.3705], ["C", 0.6667, 0.6667, 0.3705], ["C", 0.8333, 0.0, 0.3705], ["C", 0.6667, 0.1667, 0.3705], ["C", 0.8333, 0.5, 0.3705], ["C", 0.0, 0.8333, 0.3705], ["C", 0.0, 0.3333, 0.3705], ["H", 0.1667, 0.6667, 0.3467], ["H", 0.3333, 0.0, 0.3467], ["H", 0.1667, 0.1667, 0.3467], ["H", 0.3333, 0.5, 0.3467], ["H", 0.5, 0.8333, 0.3467], ["H", 0.5, 0.3333, 0.3467], ["H", 0.6667, 0.6667, 0.3467], ["H", 0.8333, 0.0, 0.3467], ["H", 0.6667, 0.1667, 0.3467], ["H", 0.8333, 0.5, 0.3467], ["H", 0.0, 0.8333, 0.3467], ["H", 0.0, 0.3333, 0.3467], ["Si", 0.9972, 0.5005, 0.9985], ["Si", 0.1684, 0.833, 0.0013], ["Si", 0.0065, 0.0033, 0.0001], ["Si", 0.166, 0.3359, 0.0005], ["Si", 0.3348, 0.6648, 0.0002], ["Si", 0.3353, 0.17, 0.0001], ["Si", 0.4992, 0.5001, 0.001], ["Si", 0.6639, 0.8335, 0.0015], ["Si", 0.4993, 0.0004, 0.9998], ["Si", 0.6682, 0.3349, 0.9994], ["Si", 0.8329, 0.6732, 0.9992], ["Si", 0.8317, 0.1689, 0.9982], ["C", 0.1671, 0.6649, 0.0129], ["C", 0.3344, 0.0018, 0.014], ["C", 0.1684, 0.1695, 0.014], ["C", 0.333, 0.5004, 0.0149], ["C", 0.4985, 0.8338, 0.0142], ["C", 0.5013, 0.3343, 0.0138], ["C", 0.6656, 0.6683, 0.0142], ["C", 0.8352, 0.0014, 0.0123], ["C", 0.6657, 0.1661, 0.0136], ["C", 0.8336, 0.505, 0.013], ["C", 0.0019, 0.8352, 0.0141], ["C", 0.9977, 0.334, 0.0134], ["Si", 0.1664, 0.6657, 0.0555], ["Si", 0.3339, 0.0007, 0.0559], ["Si", 0.167, 0.1671, 0.0559], ["Si", 0.3331, 0.5001, 0.0562], ["Si", 0.4996, 0.8334, 0.0561], ["Si", 0.5003, 0.3333, 0.0557], ["Si", 0.6666, 0.6668, 0.056], ["Si", 0.8339, 0.0007, 0.0554], ["Si", 0.6666, 0.1666, 0.0555], ["Si", 0.8335, 0.5011, 0.0552], ["Si", 0.0002, 0.8334, 0.0559], ["Si", 0.9991, 0.3335, 0.0554], ["C", 0.1667, 0.5, 0.0697], ["C", 0.3333, 0.8333, 0.0697], ["C", 0.1667, 1.0, 0.0697], ["C", 0.3333, 0.3333, 0.0697], ["C", 0.5, 0.6667, 0.0697], ["C", 0.5, 0.1667, 0.0697], ["C", 0.6667, 0.5, 0.0697], ["C", 0.8333, 0.8333, 0.0697], ["C", 0.6667, 1.0, 0.0697], ["C", 0.8333, 0.3333, 0.0697], ["C", 0.0, 0.6667, 0.0697], ["C", 0.0, 0.1667, 0.0697], ["Si", 0.1667, 0.5, 0.1117], ["Si", 0.3333, 0.8333, 0.1117], ["Si", 0.1667, 1.0, 0.1117], ["Si", 0.3333, 0.3333, 0.1117], ["Si", 0.5, 0.6667, 0.1117], ["Si", 0.5, 0.1667, 0.1117], ["Si", 0.6667, 0.5, 0.1117], ["Si", 0.8333, 0.8333, 0.1117], ["Si", 0.6667, 1.0, 0.1117], ["Si", 0.8333, 0.3333, 0.1117], ["Si", 0.0, 0.6667, 0.1117], ["Si", 0.0, 0.1667, 0.1117], ["C", 0.1667, 0.6667, 0.1257], ["C", 0.3333, 0.0, 0.1257], ["C", 0.1667, 0.1667, 0.1257], ["C", 0.3333, 0.5, 0.1257], ["C", 0.5, 0.8333, 0.1257], ["C", 0.5, 0.3333, 0.1257], ["C", 0.6667, 0.6667, 0.1257], ["C", 0.8333, 0.0, 0.1257], ["C", 0.6667, 0.1667, 0.1257], ["C", 0.8333, 0.5, 0.1257], ["C", 0.0, 0.8333, 0.1257], ["C", 0.0, 0.3333, 0.1257], ["Si", 0.1667, 0.6667, 0.1676], ["Si", 0.3333, 0.0, 0.1676], ["Si", 0.1667, 0.1667, 0.1676], ["Si", 0.3333, 0.5, 0.1676], ["Si", 0.5, 0.8333, 0.1676], ["Si", 0.5, 0.3333, 0.1676], ["Si", 0.6667, 0.6667, 0.1676], ["Si", 0.8333, 0.0, 0.1676], ["Si", 0.6667, 0.1667, 0.1676], ["Si", 0.8333, 0.5, 0.1676], ["Si", 0.0, 0.8333, 0.1676], ["Si", 0.0, 0.3333, 0.1676], ["C", 1.0, 0.5, 0.1814], ["C", 0.1667, 0.8333, 0.1814], ["C", 0.0, 0.0, 0.1814], ["C", 0.1667, 0.3333, 0.1814], ["C", 0.3333, 0.6667, 0.1814], ["C", 0.3333, 0.1667, 0.1814], ["C", 0.5, 0.5, 0.1814], ["C", 0.6667, 0.8333, 0.1814], ["C", 0.5, 1.0, 0.1814], ["C", 0.6667, 0.3333, 0.1814], ["C", 0.8333, 0.6667, 0.1814], ["C", 0.8333, 0.1667, 0.1814], ["Si", 1.0, 0.5, 0.2234], ["Si", 0.1667, 0.8333, 0.2234], ["Si", 0.0, 0.0, 0.2234], ["Si", 0.1667, 0.3333, 0.2234], ["Si", 0.3333, 0.6667, 0.2234], ["Si", 0.3333, 0.1667, 0.2234], ["Si", 0.5, 0.5, 0.2234], ["Si", 0.6667, 0.8333, 0.2234], ["Si", 0.5, 1.0, 0.2234], ["Si", 0.6667, 0.3333, 0.2234], ["Si", 0.8333, 0.6667, 0.2234], ["Si", 0.8333, 0.1667, 0.2234], ["C", 0.1667, 0.6667, 0.2374], ["C", 0.3333, 0.0, 0.2374], ["C", 0.1667, 0.1667, 0.2374], ["C", 0.3333, 0.5, 0.2374], ["C", 0.5, 0.8333, 0.2374], ["C", 0.5, 0.3333, 0.2374], ["C", 0.6667, 0.6667, 0.2374], ["C", 0.8333, 0.0, 0.2374], ["C", 0.6667, 0.1667, 0.2374], ["C", 0.8333, 0.5, 0.2374], ["C", 0.0, 0.8333, 0.2374], ["C", 0.0, 0.3333, 0.2374], ["H", 0.1667, 0.6667, 0.2611], ["H", 0.3333, 0.0, 0.2611], ["H", 0.1667, 0.1667, 0.2611], ["H", 0.3333, 0.5, 0.2611], ["H", 0.5, 0.8333, 0.2611], ["H", 0.5, 0.3333, 0.2611], ["H", 0.6667, 0.6667, 0.2611], ["H", 0.8333, 0.0, 0.2611], ["H", 0.6667, 0.1667, 0.2611], ["H", 0.8333, 0.5, 0.2611], ["H", 0.0, 0.8333, 0.2611], ["H", 0.0, 0.3333, 0.2611], ["Zr", 0.3365, 0.4547, 0.9363], ["O", 0.9696, 0.3139, 0.9048], ["O", 0.6586, 0.3643, 0.6448], ["O", 0.1359, 0.8213, 0.6432], ["Zr", 0.8367, 0.8655, 0.9381], ["O", 0.4924, 0.5073, 0.6435], ["O", 0.6386, 0.1773, 0.747], ["O", 0.7024, 0.4937, 0.8021], ["Zr", 0.5575, 0.6468, 0.882], ["Zr", 0.7463, 0.0234, 0.6745], ["Zr", 0.8327, 0.5497, 0.8381], ["O", 0.3674, 0.9534, 0.8006], ["O", 0.3247, 0.082, 0.7529], ["Si", 0.0434, 0.2202, 0.8968], ["Si", 0.4616, 0.0001, 0.6827], ["O", 0.9254, 0.051, 0.9075], ["N", 0.9205, 0.8411, 0.8535], ["O", 0.4919, 0.5642, 0.7959], ["Zr", 0.7909, 0.7471, 0.7191], ["O", 0.6209, 0.8076, 0.848], ["O", 0.0618, 0.4786, 0.7108], ["O", 0.6571, 0.8373, 0.9635], ["O", 0.0268, 0.8681, 0.9127], ["O", 0.057, 0.7515, 0.8162], ["Si", 0.1899, 0.5863, 0.7326], ["O", 0.3453, 0.6845, 0.8182], ["O", 0.4635, 0.9836, 0.856], ["O", 0.6553, 0.5003, 0.8628], ["O", 0.4016, 0.6381, 0.9089], ["O", 0.491, 0.9796, 0.9629], ["O", 0.8286, 0.7078, 0.9636], ["O", 0.9519, 0.6299, 0.877], ["Zr", 0.8339, 0.338, 0.9362], ["O", 0.1538, 0.3404, 0.6448], ["O", 0.1759, 0.3467, 0.9645], ["O", 0.6994, 0.4216, 0.7111], ["O", 0.8412, 0.1862, 0.6425], ["N", 0.1215, 0.2123, 0.7635], ["O", 0.4975, 0.3658, 0.7616], ["Zr", 0.2275, 0.7532, 0.7909], ["O", 0.0029, 0.9055, 0.7524], ["Zr", 0.298, 0.245, 0.7368], ["Si", 0.1069, 0.3405, 0.7824], ["Si", 0.3676, 0.5428, 0.8186], ["N", 0.9767, 0.7878, 0.6951], ["O", 0.8262, 0.1751, 0.9618], ["O", 0.2119, 0.2854, 0.9058], ["Zr", 0.1754, 0.1849, 0.6707], ["O", 0.7845, 0.9318, 0.715], ["O", 0.346, 0.6657, 0.6459], ["O", 0.2129, 0.0016, 0.8516], ["Zr", 0.4947, 0.8329, 0.9364], ["O", 0.6527, 0.8723, 0.905], ["N", 0.6149, 0.6271, 0.6943], ["Si", 0.3677, 0.0417, 0.8721], ["O", 0.8399, 0.0134, 0.7728], ["O", 0.1759, 0.838, 0.9647], ["O", 0.0569, 0.0104, 0.8064], ["Zr", 0.2779, 0.2502, 0.8483], ["O", 0.3289, 0.9685, 0.905], ["Si", 0.8142, 0.2345, 0.8187], ["Zr", 0.4771, 0.1729, 0.784], ["O", 0.0109, 0.976, 0.6454], ["O", 0.9446, 0.2882, 0.795], ["N", 0.5553, 0.9278, 0.702], ["O", 0.9844, 0.4923, 0.9621], ["O", 0.68, 0.3321, 0.9639], ["O", 0.8461, 0.6867, 0.6424], ["Zr", 0.1537, 0.8876, 0.7229], ["O", 0.3948, 0.4935, 0.8515], ["O", 0.3289, 0.1824, 0.6445], ["O", 0.7713, 0.7276, 0.8999], ["O", 0.0196, 0.001, 0.9629], ["N", 0.1831, 0.7307, 0.7481], ["O", 0.6931, 0.342, 0.9044], ["Zr", 0.8222, 0.9661, 0.8668], ["O", 0.491, 0.4982, 0.965], ["O", 0.9853, 0.1679, 0.6851], ["O", 0.5109, 0.1685, 0.6961], ["O", 0.5435, 0.8798, 0.7776], ["Si", 0.9925, 0.8106, 0.6586], ["O", 0.6715, 0.8452, 0.6467], ["Zr", 0.674, 0.9929, 0.7454], ["O", 0.7062, 0.6551, 0.7584], ["Si", 0.5753, 0.3711, 0.8892], ["O", 0.3522, 0.6632, 0.9631], ["N", 0.5288, 0.0119, 0.6488], ["O", 0.3277, 0.1623, 0.9635], ["Si", 0.0654, 0.9009, 0.8303], ["O", 0.1723, 0.4977, 0.7656], ["Si", 0.6655, 0.2583, 0.7141], ["Zr", 0.5489, 0.929, 0.8214], ["O", 0.7845, 0.2253, 0.6982], ["O", 0.3754, 0.233, 0.8134], ["Si", 0.9988, 0.0292, 0.7723], ["O", 0.2944, 0.9084, 0.6923], ["O", 0.0487, 0.1727, 0.8613], ["O", 0.3392, 0.6225, 0.7164], ["O", 0.2142, 0.3899, 0.8124], ["Si", 0.9305, 0.7613, 0.8862], ["Zr", 0.2105, 0.9909, 0.9381], ["Zr", 0.9853, 0.3555, 0.6745], ["O", 0.8505, 0.3768, 0.8376], ["Si", 0.603, 0.5232, 0.7788], ["O", 0.7794, 0.0871, 0.8377], ["Zr", 0.5614, 0.4242, 0.6767], ["Zr", 0.4752, 0.696, 0.6813], ["N", 0.4267, 0.2227, 0.8746], ["O", 0.1751, 0.0852, 0.7085], ["O", 0.5069, 0.4598, 0.9073], ["O", 0.3501, 0.3464, 0.6965], ["O", 0.6486, 0.1587, 0.8054], ["O", 0.9958, 0.4927, 0.6437]]}, "structure_after_r2scan": {"lattice_angstrom": [[9.228, 5.328, 0.0], [-9.228, 5.328, 0.0], [0.0, 0.0, 45.082]], "sites_fractional": [["Si", 0.9987, 0.4994, 0.6075], ["Si", 0.1649, 0.8305, 0.607], ["Si", 0.0001, 0.9939, 0.6071], ["Si", 0.1643, 0.3352, 0.6079], ["Si", 0.3348, 0.6661, 0.6093], ["Si", 0.3351, 0.1685, 0.6084], ["Si", 0.4962, 0.4992, 0.6079], ["Si", 0.6649, 0.8315, 0.6089], ["Si", 0.505, 0.0014, 0.6115], ["Si", 0.6652, 0.3366, 0.6087], ["Si", 0.832, 0.6654, 0.6057], ["Si", 0.8333, 0.1695, 0.6062], ["C", 0.168, 0.6657, 0.5945], ["C", 0.3349, 0.9998, 0.596], ["C", 0.165, 0.1658, 0.5951], ["C", 0.3309, 0.4991, 0.594], ["C", 0.5005, 0.8336, 0.595], ["C", 0.4987, 0.334, 0.5939], ["C", 0.6645, 0.6659, 0.5943], ["C", 0.8336, 0.9985, 0.5951], ["C", 0.6658, 0.1687, 0.5945], ["C", 0.8328, 0.4996, 0.5936], ["C", 0.9997, 0.8318, 0.5922], ["C", 0.0002, 0.3341, 0.5931], ["Si", 0.1673, 0.6664, 0.5524], ["Si", 0.3344, 0.0001, 0.553], ["Si", 0.1662, 0.1665, 0.5524], ["Si", 0.3327, 0.4998, 0.5522], ["Si", 0.5, 0.8335, 0.5529], ["Si", 0.4997, 0.3333, 0.5522], ["Si", 0.6657, 0.6665, 0.5521], ["Si", 0.8331, 0.9992, 0.5523], ["Si", 0.6658, 0.167, 0.5526], ["Si", 0.8331, 0.4994, 0.552], ["Si", 0.0, 0.8332, 0.5512], ["Si", 0.0003, 0.3338, 0.5517], ["C", 0.1667, 0.5, 0.5382], ["C", 0.3333, 0.8333, 0.5382], ["C", 0.1667, 1.0, 0.5382], ["C", 0.3333, 0.3333, 0.5382], ["C", 0.5, 0.6667, 0.5382], ["C", 0.5, 0.1667, 0.5382], ["C", 0.6667, 0.5, 0.5382], ["C", 0.8333, 0.8333, 0.5382], ["C", 0.6667, 1.0, 0.5382], ["C", 0.8333, 0.3333, 0.5382], ["C", 0.0, 0.6667, 0.5382], ["C", 0.0, 0.1667, 0.5382], ["Si", 0.1667, 0.5, 0.4962], ["Si", 0.3333, 0.8333, 0.4962], ["Si", 0.1667, 1.0, 0.4962], ["Si", 0.3333, 0.3333, 0.4962], ["Si", 0.5, 0.6667, 0.4962], ["Si", 0.5, 0.1667, 0.4962], ["Si", 0.6667, 0.5, 0.4962], ["Si", 0.8333, 0.8333, 0.4962], ["Si", 0.6667, 1.0, 0.4962], ["Si", 0.8333, 0.3333, 0.4962], ["Si", 0.0, 0.6667, 0.4962], ["Si", 0.0, 0.1667, 0.4962], ["C", 0.1667, 0.6667, 0.4822], ["C", 0.3333, 0.0, 0.4822], ["C", 0.1667, 0.1667, 0.4822], ["C", 0.3333, 0.5, 0.4822], ["C", 0.5, 0.8333, 0.4822], ["C", 0.5, 0.3333, 0.4822], ["C", 0.6667, 0.6667, 0.4822], ["C", 0.8333, 0.0, 0.4822], ["C", 0.6667, 0.1667, 0.4822], ["C", 0.8333, 0.5, 0.4822], ["C", 0.0, 0.8333, 0.4822], ["C", 0.0, 0.3333, 0.4822], ["Si", 0.1667, 0.6667, 0.4403], ["Si", 0.3333, 0.0, 0.4403], ["Si", 0.1667, 0.1667, 0.4403], ["Si", 0.3333, 0.5, 0.4403], ["Si", 0.5, 0.8333, 0.4403], ["Si", 0.5, 0.3333, 0.4403], ["Si", 0.6667, 0.6667, 0.4403], ["Si", 0.8333, 0.0, 0.4403], ["Si", 0.6667, 0.1667, 0.4403], ["Si", 0.8333, 0.5, 0.4403], ["Si", 0.0, 0.8333, 0.4403], ["Si", 0.0, 0.3333, 0.4403], ["C", 1.0, 0.5, 0.4265], ["C", 0.1667, 0.8333, 0.4265], ["C", 0.0, 0.0, 0.4265], ["C", 0.1667, 0.3333, 0.4265], ["C", 0.3333, 0.6667, 0.4265], ["C", 0.3333, 0.1667, 0.4265], ["C", 0.5, 0.5, 0.4265], ["C", 0.6667, 0.8333, 0.4265], ["C", 0.5, 1.0, 0.4265], ["C", 0.6667, 0.3333, 0.4265], ["C", 0.8333, 0.6667, 0.4265], ["C", 0.8333, 0.1667, 0.4265], ["Si", 1.0, 0.5, 0.3845], ["Si", 0.1667, 0.8333, 0.3845], ["Si", 0.0, 0.0, 0.3845], ["Si", 0.1667, 0.3333, 0.3845], ["Si", 0.3333, 0.6667, 0.3845], ["Si", 0.3333, 0.1667, 0.3845], ["Si", 0.5, 0.5, 0.3845], ["Si", 0.6667, 0.8333, 0.3845], ["Si", 0.5, 1.0, 0.3845], ["Si", 0.6667, 0.3333, 0.3845], ["Si", 0.8333, 0.6667, 0.3845], ["Si", 0.8333, 0.1667, 0.3845], ["C", 0.1667, 0.6667, 0.3705], ["C", 0.3333, 0.0, 0.3705], ["C", 0.1667, 0.1667, 0.3705], ["C", 0.3333, 0.5, 0.3705], ["C", 0.5, 0.8333, 0.3705], ["C", 0.5, 0.3333, 0.3705], ["C", 0.6667, 0.6667, 0.3705], ["C", 0.8333, 0.0, 0.3705], ["C", 0.6667, 0.1667, 0.3705], ["C", 0.8333, 0.5, 0.3705], ["C", 0.0, 0.8333, 0.3705], ["C", 0.0, 0.3333, 0.3705], ["H", 0.1667, 0.6667, 0.3467], ["H", 0.3333, 0.0, 0.3467], ["H", 0.1667, 0.1667, 0.3467], ["H", 0.3333, 0.5, 0.3467], ["H", 0.5, 0.8333, 0.3467], ["H", 0.5, 0.3333, 0.3467], ["H", 0.6667, 0.6667, 0.3467], ["H", 0.8333, 0.0, 0.3467], ["H", 0.6667, 0.1667, 0.3467], ["H", 0.8333, 0.5, 0.3467], ["H", 0.0, 0.8333, 0.3467], ["H", 0.0, 0.3333, 0.3467], ["Si", 0.9981, 0.4991, 0.9985], ["Si", 0.1683, 0.8349, 0.0003], ["Si", 0.0025, 0.9993, 0.9996], ["Si", 0.1659, 0.3346, 0.001], ["Si", 0.3332, 0.6647, 0.0011], ["Si", 0.3353, 0.1698, 0.9995], ["Si", 0.4996, 0.4992, 0.0014], ["Si", 0.6633, 0.8314, 0.0016], ["Si", 0.5006, 0.9978, 0.9991], ["Si", 0.6698, 0.3327, 0.9986], ["Si", 0.8322, 0.6683, 0.9999], ["Si", 0.8325, 0.1664, 0.999], ["C", 0.1658, 0.666, 0.0129], ["C", 0.3359, 0.0022, 0.0132], ["C", 0.1668, 0.1665, 0.0136], ["C", 0.333, 0.4996, 0.015], ["C", 0.4991, 0.8328, 0.0146], ["C", 0.5025, 0.3329, 0.0134], ["C", 0.6659, 0.6667, 0.0144], ["C", 0.8341, 0.9992, 0.0127], ["C", 0.6659, 0.1644, 0.0133], ["C", 0.8336, 0.5019, 0.0131], ["C", 0.0009, 0.8333, 0.0139], ["C", 0.9984, 0.3332, 0.0136], ["Si", 0.1659, 0.6661, 0.0554], ["Si", 0.3343, 0.0009, 0.0555], ["Si", 0.1665, 0.1662, 0.0557], ["Si", 0.3331, 0.5, 0.0563], ["Si", 0.4999, 0.8334, 0.0562], ["Si", 0.5006, 0.3327, 0.0555], ["Si", 0.6664, 0.6665, 0.0561], ["Si", 0.8337, 0.0002, 0.0555], ["Si", 0.6662, 0.1661, 0.0553], ["Si", 0.8334, 0.5003, 0.0553], ["Si", 0.0001, 0.8332, 0.0557], ["Si", 0.9993, 0.3334, 0.0555], ["C", 0.1667, 0.5, 0.0697], ["C", 0.3333, 0.8333, 0.0697], ["C", 0.1667, 1.0, 0.0697], ["C", 0.3333, 0.3333, 0.0697], ["C", 0.5, 0.6667, 0.0697], ["C", 0.5, 0.1667, 0.0697], ["C", 0.6667, 0.5, 0.0697], ["C", 0.8333, 0.8333, 0.0697], ["C", 0.6667, 1.0, 0.0697], ["C", 0.8333, 0.3333, 0.0697], ["C", 0.0, 0.6667, 0.0697], ["C", 0.0, 0.1667, 0.0697], ["Si", 0.1667, 0.5, 0.1117], ["Si", 0.3333, 0.8333, 0.1117], ["Si", 0.1667, 1.0, 0.1117], ["Si", 0.3333, 0.3333, 0.1117], ["Si", 0.5, 0.6667, 0.1117], ["Si", 0.5, 0.1667, 0.1117], ["Si", 0.6667, 0.5, 0.1117], ["Si", 0.8333, 0.8333, 0.1117], ["Si", 0.6667, 1.0, 0.1117], ["Si", 0.8333, 0.3333, 0.1117], ["Si", 0.0, 0.6667, 0.1117], ["Si", 0.0, 0.1667, 0.1117], ["C", 0.1667, 0.6667, 0.1257], ["C", 0.3333, 0.0, 0.1257], ["C", 0.1667, 0.1667, 0.1257], ["C", 0.3333, 0.5, 0.1257], ["C", 0.5, 0.8333, 0.1257], ["C", 0.5, 0.3333, 0.1257], ["C", 0.6667, 0.6667, 0.1257], ["C", 0.8333, 0.0, 0.1257], ["C", 0.6667, 0.1667, 0.1257], ["C", 0.8333, 0.5, 0.1257], ["C", 0.0, 0.8333, 0.1257], ["C", 0.0, 0.3333, 0.1257], ["Si", 0.1667, 0.6667, 0.1676], ["Si", 0.3333, 0.0, 0.1676], ["Si", 0.1667, 0.1667, 0.1676], ["Si", 0.3333, 0.5, 0.1676], ["Si", 0.5, 0.8333, 0.1676], ["Si", 0.5, 0.3333, 0.1676], ["Si", 0.6667, 0.6667, 0.1676], ["Si", 0.8333, 0.0, 0.1676], ["Si", 0.6667, 0.1667, 0.1676], ["Si", 0.8333, 0.5, 0.1676], ["Si", 0.0, 0.8333, 0.1676], ["Si", 0.0, 0.3333, 0.1676], ["C", 1.0, 0.5, 0.1814], ["C", 0.1667, 0.8333, 0.1814], ["C", 0.0, 0.0, 0.1814], ["C", 0.1667, 0.3333, 0.1814], ["C", 0.3333, 0.6667, 0.1814], ["C", 0.3333, 0.1667, 0.1814], ["C", 0.5, 0.5, 0.1814], ["C", 0.6667, 0.8333, 0.1814], ["C", 0.5, 1.0, 0.1814], ["C", 0.6667, 0.3333, 0.1814], ["C", 0.8333, 0.6667, 0.1814], ["C", 0.8333, 0.1667, 0.1814], ["Si", 1.0, 0.5, 0.2234], ["Si", 0.1667, 0.8333, 0.2234], ["Si", 0.0, 0.0, 0.2234], ["Si", 0.1667, 0.3333, 0.2234], ["Si", 0.3333, 0.6667, 0.2234], ["Si", 0.3333, 0.1667, 0.2234], ["Si", 0.5, 0.5, 0.2234], ["Si", 0.6667, 0.8333, 0.2234], ["Si", 0.5, 1.0, 0.2234], ["Si", 0.6667, 0.3333, 0.2234], ["Si", 0.8333, 0.6667, 0.2234], ["Si", 0.8333, 0.1667, 0.2234], ["C", 0.1667, 0.6667, 0.2374], ["C", 0.3333, 0.0, 0.2374], ["C", 0.1667, 0.1667, 0.2374], ["C", 0.3333, 0.5, 0.2374], ["C", 0.5, 0.8333, 0.2374], ["C", 0.5, 0.3333, 0.2374], ["C", 0.6667, 0.6667, 0.2374], ["C", 0.8333, 0.0, 0.2374], ["C", 0.6667, 0.1667, 0.2374], ["C", 0.8333, 0.5, 0.2374], ["C", 0.0, 0.8333, 0.2374], ["C", 0.0, 0.3333, 0.2374], ["H", 0.1667, 0.6667, 0.2611], ["H", 0.3333, 0.0, 0.2611], ["H", 0.1667, 0.1667, 0.2611], ["H", 0.3333, 0.5, 0.2611], ["H", 0.5, 0.8333, 0.2611], ["H", 0.5, 0.3333, 0.2611], ["H", 0.6667, 0.6667, 0.2611], ["H", 0.8333, 0.0, 0.2611], ["H", 0.6667, 0.1667, 0.2611], ["H", 0.8333, 0.5, 0.2611], ["H", 0.0, 0.8333, 0.2611], ["H", 0.0, 0.3333, 0.2611], ["Zr", 0.3354, 0.3943, 0.9373], ["O", 0.9945, 0.2962, 0.9078], ["O", 0.6585, 0.3563, 0.6444], ["O", 0.1361, 0.8169, 0.6429], ["Zr", 0.8251, 0.8389, 0.9382], ["O", 0.4892, 0.5029, 0.6442], ["O", 0.6401, 0.1589, 0.7463], ["O", 0.7094, 0.472, 0.8019], ["Zr", 0.5444, 0.6083, 0.8842], ["Zr", 0.7474, 0.0123, 0.6742], ["Zr", 0.8326, 0.5167, 0.8387], ["O", 0.3645, 0.9203, 0.7996], ["O", 0.3252, 0.055, 0.7514], ["Si", 0.0408, 0.1808, 0.8986], ["Si", 0.4611, 0.9846, 0.6823], ["O", 0.899, 0.0181, 0.906], ["N", 0.9171, 0.8156, 0.8538], ["O", 0.4936, 0.5342, 0.7967], ["Zr", 0.7883, 0.7246, 0.7189], ["O", 0.609, 0.7698, 0.8481], ["O", 0.0599, 0.4612, 0.7106], ["O", 0.6559, 0.8294, 0.9637], ["O", 0.0182, 0.8477, 0.9129], ["O", 0.052, 0.7237, 0.8161], ["Si", 0.1915, 0.5659, 0.7319], ["O", 0.3443, 0.6553, 0.8176], ["O", 0.4544, 0.9464, 0.8558], ["O", 0.6553, 0.4685, 0.8623], ["O", 0.3914, 0.5826, 0.9124], ["O", 0.4983, 0.9737, 0.9624], ["O", 0.8247, 0.6906, 0.9639], ["O", 0.9502, 0.6064, 0.8776], ["Zr", 0.8439, 0.3273, 0.9366], ["O", 0.1521, 0.3315, 0.6451], ["O", 0.1768, 0.3438, 0.965], ["O", 0.6946, 0.4051, 0.7109], ["O", 0.8423, 0.1763, 0.6423], ["N", 0.1216, 0.1868, 0.7632], ["O", 0.5016, 0.3392, 0.7616], ["Zr", 0.2198, 0.7198, 0.7908], ["O", 0.0044, 0.8826, 0.7525], ["Zr", 0.3002, 0.2221, 0.7365], ["Si", 0.1069, 0.3161, 0.7817], ["Si", 0.3683, 0.515, 0.8188], ["N", 0.9764, 0.7744, 0.6945], ["O", 0.8304, 0.1691, 0.9626], ["O", 0.1879, 0.1933, 0.9137], ["Zr", 0.1713, 0.1727, 0.671], ["O", 0.7811, 0.9091, 0.7145], ["O", 0.3446, 0.6617, 0.6454], ["O", 0.2098, 0.9711, 0.8503], ["Zr", 0.4828, 0.8133, 0.9375], ["O", 0.6308, 0.8289, 0.9043], ["N", 0.6154, 0.6106, 0.6935], ["Si", 0.3626, 0.0118, 0.8713], ["O", 0.8392, 0.989, 0.7724], ["O", 0.1777, 0.8534, 0.9641], ["O", 0.0539, 0.9848, 0.8066], ["Zr", 0.2754, 0.2161, 0.8451], ["O", 0.319, 0.9512, 0.905], ["Si", 0.8116, 0.2015, 0.8182], ["Zr", 0.4767, 0.1401, 0.7824], ["O", 0.0102, 0.9695, 0.6455], ["O", 0.9448, 0.2627, 0.7947], ["N", 0.5569, 0.9143, 0.7013], ["O", 0.9876, 0.488, 0.9621], ["O", 0.6876, 0.329, 0.963], ["O", 0.8454, 0.6815, 0.642], ["Zr", 0.1535, 0.8668, 0.7223], ["O", 0.39, 0.4612, 0.8517], ["O", 0.3321, 0.1824, 0.6448], ["O", 0.7641, 0.6987, 0.8998], ["O", 0.0047, 0.9896, 0.9623], ["N", 0.1814, 0.7073, 0.7479], ["O", 0.6944, 0.3048, 0.9027], ["Zr", 0.8038, 0.925, 0.8663], ["O", 0.493, 0.496, 0.9654], ["O", 0.9842, 0.1568, 0.6857], ["O", 0.5069, 0.152, 0.6963], ["O", 0.5446, 0.8526, 0.7769], ["Si", 0.9918, 0.803, 0.6581], ["O", 0.6704, 0.8356, 0.6463], ["Zr", 0.6731, 0.9704, 0.7451], ["O", 0.7034, 0.6289, 0.758], ["Si", 0.5768, 0.3356, 0.8876], ["O", 0.3453, 0.6688, 0.9646], ["N", 0.5303, 0.005, 0.6486], ["O", 0.3284, 0.1744, 0.9625], ["Si", 0.0592, 0.8716, 0.8302], ["O", 0.1724, 0.4737, 0.7648], ["Si", 0.6635, 0.2426, 0.7137], ["Zr", 0.5414, 0.8937, 0.8209], ["O", 0.7827, 0.2143, 0.6969], ["O", 0.3685, 0.1978, 0.8102], ["Si", 0.9982, 0.0053, 0.7723], ["O", 0.2942, 0.8893, 0.692], ["O", 0.0629, 0.1548, 0.8629], ["O", 0.34, 0.605, 0.7151], ["O", 0.2147, 0.3639, 0.8114], ["Si", 0.9255, 0.7362, 0.8867], ["Zr", 0.2032, 0.9995, 0.9356], ["Zr", 0.9841, 0.3464, 0.6733], ["O", 0.8458, 0.3407, 0.8381], ["Si", 0.6055, 0.4964, 0.7789], ["O", 0.7779, 0.0531, 0.8366], ["Zr", 0.5558, 0.4056, 0.6759], ["Zr", 0.4764, 0.6789, 0.6793], ["N", 0.4282, 0.1939, 0.8712], ["O", 0.1758, 0.067, 0.7078], ["O", 0.5058, 0.417, 0.9072], ["O", 0.3472, 0.3302, 0.6974], ["O", 0.6468, 0.126, 0.8046], ["O", 0.9934, 0.4862, 0.6436]]}, "definitions": "The barrier for holes is the channel's valence edge less the insulator's, and that for electrons is the insulator's conduction edge less the channel's. By our own rule, the glass's valence edge passes over one filled level for every 20 anions, which in oxides usually puts it 0.2 to 0.7 eV under the highest, and with nitrogen can put it further. Its conduction edge passes over up to as many empty levels that are spread over fewer than ten atoms.", "run_times": ["r²SCAN and HSE06 on the channel's crystal (8 atoms): 8 s on 16 vCPUs (Intel Xeon).", "melt, quench and vibrations of the glass with PET-MAD, 6 runs (102 atoms): 2,587 to 2,703 s each on 4 vCPUs (AMD EPYC).", "r²SCAN relaxation of the glass in the DFT code, 6 runs (102 atoms): 166 to 780 s each on 16 vCPUs (AMD EPYC, Intel Xeon).", "levels of the glass in the DFT code, once with HSE06 and twice with dielectric-dependent PBE0, 6 runs (102 atoms): 200 to 334 s each on 16 vCPUs (AMD EPYC, Intel Xeon).", "melt and quench of the insulator on the channel with PET-MAD, 10 runs (281 atoms): 1,147 to 3,173 s each on 16 vCPUs (AMD EPYC).", "r²SCAN relaxation of the stack in the DFT code, 10 runs (377 atoms): 172 to 759 s each on 16 vCPUs (AMD EPYC, Intel Xeon)."]}